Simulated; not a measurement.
{"formula": "Ag2Hg7P8Br6", "space_group": "C2/m", "property": "band gap under pressure", "method": {"name": "r²SCAN, from cells of slightly less and more volume with the shape and atoms relaxed, at 0 K", "program": "dft", "known_error": "In our tests of r²SCAN on nine mostly stiff crystals without moments, the gap's dE/d ln V was on average 1.0 eV from the measured one and its dE/dP 7 meV per GPa, though a soft crystal's error per GPa can be many times that."}, "notes": ["The slopes leave out spin–orbit coupling, which can change them.", "The remaining notes are on the crystal's structure and ground state.", "r²SCAN puts Cu's and Ag's filled d levels too high, so such a compound's gap is typically 0.6 to 1.1 eV too narrow, and can close."], "caution": "Some of these results are doubtful; see the notes after them.", "structure": {"cell": {"a": 12.947, "b": 11.004, "c": 8.174, "beta": 101.17}, "sites": [["Ag", "4e", 0.25, 0.25, 0], ["Hg", "2c", 0, 0, 0.5], ["Hg", "4i", 0.2724, 0, 0.3701], ["Hg", "8j", 0.0511, 0.3186, 0.2637], ["P", "4i", 0.0862, 0, 0.2463], ["P", "4i", 0.4367, 0, 0.568], ["P", "8j", 0.0808, 0.1569, 0.0764], ["Br", "4i", 0.3549, 0, 0.0423], ["Br", "8j", 0.1575, 0.2057, 0.6481]], "relaxed_in": "r²SCAN", "starting_structure": "a measured one from the Crystallography Open Database"}, "values": {"gap_slope_with_pressure_meV_per_GPa": 10.4, "gap_slope_with_log_volume_eV": -0.53, "least_direct_gap_slope_with_log_volume_eV": 0.55, "hydrostatic_bulk_modulus_GPa": 50.8}, "ground_state": {"method": "r²SCAN", "program": "dft", "energy_above_hull_meV_per_atom": 0, "band_gap_eV": 1.01, "band_gap_with_spin_orbit_eV": 1.02, "magnetic_order": "none"}, "notes_on_the_results": {"notes": ["With 2% less and more volume (steps of 0.02 in ln V), and the shape and atoms relaxed, the pressure changes by +1.07 and −0.96 GPa, which is a bulk modulus of 50.8 GPa. Each 1% of volume changes a by 0.44%, b by 0.28% and c by 0.33%, and the angles too.", "The r²SCAN gap changes by +9 meV when squeezed and by −12 meV when stretched, so dE/d ln V is −0.53 eV and dE/dP is 10.4 meV per GPa.", "The least direct gap changes by −12 meV when squeezed and by +10 meV when stretched, so its dE/d ln V is 0.55 eV and its dE/dP is −10.7 meV per GPa.", "A slope of under 1 eV in the volume is within the method's error, so even its sign is unsure."]}, "run_times": {"this_property": ["r²SCAN relaxation in a fixed cell, 9 runs (23 atoms, 75 k-points): from 24 s (3 steps) to 40 s (5 steps) on 16 vCPUs (AMD EPYC), summing to 4.6 min.", "r²SCAN single point with band energies, 3 runs (23 atoms, 18 k-points, bands at 39 k-points): 13 to 15 s each on 16 vCPUs (AMD EPYC), summing to 42 s.", "Together these used 85 vCPU-minutes."]}}